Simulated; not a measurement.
{"formula": "SiC", "space_group": "R3m", "property": "infrared spectrum", "method": {"name": "r²SCAN, from the harmonic vibrations at Γ and the Born charges", "program": "our DFT code", "known_error": "In our tests of r²SCAN on 200 measured infrared and Raman lines of 41 crystals, half of the frequencies were within 1.6% and nine in ten within 7%, soft ones worst, but no intensity was compared with a measurement."}, "notes": ["By symmetry, the optical modes are 9A1 + 9E, seen in both Raman and infrared spectra.", "The lines are at their harmonic, transverse frequencies. Stability away from Γ wasn't calculated. Only some are described one by one, mostly the strongest. Intensities are areas, averaged over directions and for a mole of the formula as it's written. A relative one has the largest as 100. Brackets give the direction of the field that is absorbed. Only the main shares of the kinetic energy are given. A line with no motion named may still stretch bonds.", "The remaining notes are on the crystal's structure and ground state.", "The gap in r²SCAN is typically 20 to 30% too narrow, by our tests."], "caution": "The crystal's structure or ground state is in some doubt; see the notes after the results.", "structure": {"cell": {"a": 3.078, "c": 37.774}, "sites": [["Si", "3a", 0, 0, 0], ["Si", "3a", 0, 0, 0.1334], ["Si", "3a", 0, 0, 0.2668], ["Si", "3a", 0, 0, 0.5334], ["Si", "3a", 0, 0, 0.7334], ["C", "3a", 0, 0, 0.05], ["C", "3a", 0, 0, 0.1834], ["C", "3a", 0, 0, 0.3167], ["C", "3a", 0, 0, 0.5835], ["C", "3a", 0, 0, 0.7835]], "relaxed_in": "r²SCAN", "starting_structure": "a calculated one from the Materials Project"}, "values": {"infrared_active_lines": 18, "strongest_line_cm-1": 800, "its_intensity_km_per_mol": 1691, "total_intensity_km_per_mol": 2590, "highest_polar_longitudinal_frequency_cm-1": 978, "lines": [{"frequency_cm-1": 170, "symmetry": "E (⊥ c)", "relative_intensity": 0, "raman_active": true, "kinetic_energy": "Si 72%, C 28%"}, {"frequency_cm-1": 788, "symmetry": "A1 (∥ c)", "relative_intensity": 53, "raman_active": true, "kinetic_energy": "C 70%, Si 30%", "motion": "stretches Si–C"}, {"frequency_cm-1": 800, "symmetry": "E (⊥ c)", "relative_intensity": 100, "raman_active": true, "kinetic_energy": "C 70%, Si 30%", "motion": "stretches Si–C"}, {"frequency_cm-1": 945, "symmetry": "A1 (∥ c)", "relative_intensity": 0, "raman_active": true, "kinetic_energy": "C 74%, Si 26%", "motion": "stretches Si–C"}], "all_absorbing_lines_cm-1": [170, 175, 260, 262, 335, 338, 572, 576, 770, 772, 788, 788, 790, 800, 866, 867, 939, 945], "their_relative_intensities": [0, 0, 0, 0, 0, 0, 0, 0, 0, 0, 0, 53, 0, 100, 0, 0, 0, 0]}, "measured": ["Measured on SiC (3C, F-43m): zone-centre LO phonon 971 cm⁻¹ (single crystal, 298 K, Raman).", "Measured on SiC (3C, F-43m): zone-centre LO phonon 972.7 cm⁻¹ (zero-pressure intercept of fit to pressure data, Raman scattering).", "Measured on SiC (zincblende, F-43m): zone-centre LO phonon 962 cm⁻¹ (298 K)."], "ground_state": {"method": "r²SCAN", "program": "our DFT code", "energy_above_hull_meV_per_atom": 0, "magnetic_order": "none"}, "notes_on_the_results": {"notes": ["The Born charges, as means over directions and each element's atoms, are 2.73 for Si and −2.73 for C.", "The remaining notes are on the crystal's structure and ground state.", "Another structure of this formula is level with the crystal within the error of its estimate. The estimate rests on a stored DFT result in VASP's r²SCAN, shifted by a fit to the scale of our DFT code's r²SCAN. Only the shift depends on a structure that a learned potential relaxed."]}, "run_times": {"this_property": ["Our DFT code, r²SCAN DFPT Γ-point phonons, permittivity and Born charges with their ground state (10 atoms, 121 k-points, 576-point k-mesh for the field's response in a reduced basis): 94 s on 16 vCPUs (AMD EPYC)."]}}